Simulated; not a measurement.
{"formula": "Sc3ZrMn8", "space_group": "P1", "property": "electric field gradients and quadrupole couplings", "method": {"name": "r²SCAN", "program": "dft", "known_error": "In our tests on 74 crystals, none a known magnet or with a U, 83 quadrupole couplings lay typically 10% from the measured ones, but small ones can be far off, and in four salts with nearly degenerate d orbitals Fe's Mössbauer splittings were mostly 1.6 to 3 times too large."}, "notes": ["The gradients are for atoms at rest. Vzz is the tensor's principal value of largest size. A coupling is the size of eQVzz/h, for the isotope's tabulated quadrupole moment Q (Stone, IAEA, INDC(NDS)-0833, 2021). A site's number counts its element's sites in the structure's order.", "The gradients are those of the magnetic state, whose order, uneven filling of the orbitals or slight distortion can give a site a gradient or an asymmetry that the structure's symmetry forbids. Where it makes a site's atoms differ, the largest is given. An NQR line leaves out the hyperfine field of that order, which would split it.", "The remaining notes are on the crystal's structure and ground state.", "r²SCAN can give a metal moments that are too large, or that the real one lacks, and can choose the wrong order.", "r²SCAN's large moments on Mn made several metals' volumes over 5% too large in our tests."], "caution": "Some of these results are doubtful; see the notes after them.", "values": {"sites": {"Sc1": {"Vzz_1e21_V_per_m2": -0.34, "asymmetry": 0.71, "Vzz_axis": "towards a neighbouring Mn", "isotope": "45Sc", "quadrupole_coupling_size_MHz": 1.82, "highest_NQR_line_MHz": 0.369}, "Sc2": {"Vzz_1e21_V_per_m2": 0.45, "asymmetry": 0.31, "Vzz_axis": "towards a neighbouring Mn", "isotope": "45Sc", "quadrupole_coupling_size_MHz": 2.42, "highest_NQR_line_MHz": 0.513}, "Sc3": {"Vzz_1e21_V_per_m2": -0.42, "asymmetry": 0.92, "Vzz_axis": "at 66° to its shortest bond (to Mn)", "isotope": "45Sc", "quadrupole_coupling_size_MHz": 2.24, "highest_NQR_line_MHz": 0.436}, "Zr": {"Vzz_1e21_V_per_m2": 1.41, "asymmetry": 0.63, "isotope": "91Zr", "quadrupole_coupling_size_MHz": 6.01, "highest_NQR_line_MHz": 1.69}, "Mn1": {"Vzz_1e21_V_per_m2": 1.49, "asymmetry": 0.69, "isotope": "55Mn", "quadrupole_coupling_size_MHz": 11.9, "highest_NQR_line_MHz": 3.32}, "Mn2": {"Vzz_1e21_V_per_m2": 0.98, "asymmetry": 0.45, "isotope": "55Mn", "quadrupole_coupling_size_MHz": 7.79, "highest_NQR_line_MHz": 2.25}, "Mn3": {"Vzz_1e21_V_per_m2": -1.27, "asymmetry": 0.96, "isotope": "55Mn", "quadrupole_coupling_size_MHz": 10.1, "highest_NQR_line_MHz": 2.69}, "Mn4": {"Vzz_1e21_V_per_m2": -1.82, "asymmetry": 0.1, "isotope": "55Mn", "quadrupole_coupling_size_MHz": 14.5, "highest_NQR_line_MHz": 4.34}, "Mn5": {"Vzz_1e21_V_per_m2": -1.13, "asymmetry": 0.66, "isotope": "55Mn", "quadrupole_coupling_size_MHz": 8.98, "highest_NQR_line_MHz": 2.52}, "Mn6": {"Vzz_1e21_V_per_m2": -2.25, "asymmetry": 0.24, "isotope": "55Mn", "quadrupole_coupling_size_MHz": 17.9, "highest_NQR_line_MHz": 5.32}, "Mn7": {"Vzz_1e21_V_per_m2": -1.61, "asymmetry": 0.94, "isotope": "55Mn", "quadrupole_coupling_size_MHz": 12.8, "highest_NQR_line_MHz": 3.43}, "Mn8": {"Vzz_1e21_V_per_m2": -1.43, "asymmetry": 0.11, "isotope": "55Mn", "quadrupole_coupling_size_MHz": 11.4, "highest_NQR_line_MHz": 3.42}}}, "structure": {"cell": {"a": 5.178, "b": 5.234, "c": 8.988, "alpha": 74.05, "beta": 73.36, "gamma": 60.36}, "sites": [["Sc", "1a", 0, 0, 0], ["Sc", "1a", 0.1514, 0.1295, 0.6229], ["Sc", "1a", 0.624, 0.6284, 0.1245], ["Zr", "1a", 0.5295, 0.501, 0.4953], ["Mn", "1a", 0.074, 0.5658, 0.3123], ["Mn", "1a", 0.0779, 0.0643, 0.3126], ["Mn", "1a", 0.078, 0.5643, 0.809], ["Mn", "1a", 0.3021, 0.3146, 0.0606], ["Mn", "1a", 0.5745, 0.0666, 0.3129], ["Mn", "1a", 0.5761, 0.0652, 0.8098], ["Mn", "1a", 0.5771, 0.5646, 0.8096], ["Mn", "1a", 0.8431, 0.8169, 0.5616]], "relaxed_in": "r²SCAN", "starting_structure": "a calculated one from the Alexandria database"}, "ground_state": {"method": "r²SCAN", "program": "dft", "energy_above_hull_meV_per_atom": 24, "magnetic_order": "ferrimagnetic", "kind_of_order_is_decided_in_this_method": false}, "notes_on_the_results": {"notes": ["At Zr, Mn1, Mn2, Mn3, Mn4, Mn5, Mn6, Mn7 and Mn8, a coarser mesh of k-points may change the gradient by up to a quarter, or by 0.04 × 10²¹ V/m² where it is small.", "Where the asymmetry is near 1, Vzz's sign and axis say little.", "The remaining notes are on the crystal's structure and ground state.", "The crystal's relaxation began in space group R3m with 12 atoms in the primitive cell, and didn't keep that symmetry.", "The magnetic order is undecided, since the lowest states are too close to rank with confidence."]}, "run_times": {"this_property": ["r²SCAN single point with electric field gradients, 2 runs (12 atoms, spin-polarised): 2.9 min (500 k-points) and 5.1 min (864 k-points) on 16 vCPUs (AMD EPYC)."]}}